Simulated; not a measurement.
{"formula": "Cs3RbPu2Br9", "space_group": "C2/m", "property": "magnetic ground state among collinear orders", "method": {"name": "r²SCAN+rVV10", "program": "dft", "known_error": "On compounds of Ce, Yb and the actinides in our tests, it told rightly whether a magnet has a net moment or is an antiferromagnet in 29 of 41, and gave moments to 30 of 43 that have no magnetic order."}, "notes": ["The moments are spins alone, and a site's is that within a sphere whose radius is about 0.4 of its atom's shortest bond.", "The values with spin–orbit coupling rest on a further run, with no atom moved and the spins started along c. All the others leave it out. A small change in an actinide's spin doesn't show that the coupling matters little.", "The moments on plutonium are the spins alone, without the orbital moment, which opposes the spin and is usually as large or larger. The real moments on plutonium, and their order, may be quite different, and in many such metals they vanish. With five 5f electrons plutonium's real moment is about 1 μB at most, and with six it is zero, so a larger spin here doesn't mean a larger real moment.", "Without a U, r²SCAN+rVV10 can turn an insulating oxide or halide with moments into a metal.", "r²SCAN+rVV10 can give a metal moments that are too large, or that the real one lacks, and can choose the wrong order."], "caution": "Some of these results are doubtful; see the notes after them.", "values": {"magnetic_order": "antiferromagnetic", "kind_of_order_is_decided_in_this_method": false, "net_moment_μB_per_formula_unit": 0.0, "site_moments_μB": {"Pu": [5.15, -5.15]}, "with_spin_orbit": {"sizes_of_spin_moments_μB": {"Pu": 4.98}}, "without_it_on_the_same_k_points": {"sizes_of_spin_moments_μB": {"Pu": 5.15}}, "list_of_orders": [{"order": "the ground state's order (spins opposed in all of the Pu–Pu pairs at 5.86 Å, none at 6.02 Å and all at 8.34 Å)", "energy_meV_per_magnetic_atom": -0.5}, {"order": "spins opposed in all of the Pu–Pu pairs at 5.86 Å, none at 6.02 Å and none at 8.34 Å", "energy_meV_per_magnetic_atom": -0.4}, {"order": "spins opposed in none of the Pu–Pu pairs at 5.86 Å, none at 6.02 Å and all at 8.34 Å", "energy_meV_per_magnetic_atom": -0.2}, {"order": "parallel spins", "energy_meV_per_magnetic_atom": 0}, {"order": "spins opposed in all of the Pu–Pu pairs at 5.86 Å, all at 6.02 Å and none at 8.34 Å", "energy_meV_per_magnetic_atom": 38}]}, "structure": {"cell": {"a": 13.698, "b": 8.204, "c": 11.054, "beta": 92.47}, "sites": [["Cs", "2a", 0, 0, 0], ["Cs", "4i", 0.3144, 0, 0.7095], ["Rb", "2c", 0, 0, 0.5], ["Pu", "4i", 0.3414, 0, 0.1693], ["Br", "2b", 0, 0.5, 0], ["Br", "4e", 0.25, 0.25, 0], ["Br", "4i", 0.2147, 0, 0.3694], ["Br", "8j", 0.0455, 0.2401, 0.7258]], "relaxed_in": "r²SCAN+rVV10", "starting_structure": "a calculated one from the Alexandria database"}, "ground_state": {"method": "r²SCAN+rVV10", "program": "dft", "energy_above_hull_meV_per_atom": 28}, "notes_on_the_results": {"notes": ["By their coarse meshes of k-points, the list's energies can be several meV off.", "The crystal's relaxation began in space group P-3m1 with 15 atoms in the primitive cell, and didn't keep that symmetry.", "A partly filled 5f shell has several states in r²SCAN, and a calculation can end in one that is up to 0.1 eV per atom above the lowest, with another gap and another ranking of the magnetic orders. In our tests, r²SCAN's volumes for metals with moments on plutonium ran from 6% too small to 10% too large. An order of the 5f electrons can distort a crystal far more here than it really does: in our tests it strained a cubic one by 3.5%. In our tests, r²SCAN put plutonium's dihalides, Pu₂Cl₅ and Pu₂Br₅ 50 to 150 meV per atom below mixtures of the metal and the trihalide. That is doubtful, since a study of the phase diagram of Pu and PuCl₃ found no lower chloride (Los Alamos report LADC-5728).", "The magnetic order is undecided, since the lowest states are too close to rank with confidence. One of them has a net moment of 11.0 μB per formula unit, and the values are for another. Spins are opposed in all of the Pu–Pu pairs at 5.86 Å and in none at 6.02 Å. The spins form (100) layers 2.5 to 4.3 Å apart, two up and two down. The pairs that Br bridges at over 140° are Pu–Br–Pu at 5.86 Å (180°), all opposed; and Pu–Br–Pu at 6.02 Å (180°), all parallel.", "This is the lowest state found from 23 collinear starts. The list's distances and energies, per Pu, are from rougher runs with fewer k-points, on one structure close to the final one. With the two compared states relaxed and with the full k-points, this state lies 0.4 meV per Pu below parallel spins. The list leaves out further states, from +17.7 up.", "The states in the list of orders may have different fillings of the f orbitals, and much of their differences in energy may not be a coupling of the spins.", "Parallel spins gain 113 meV per Pu on leaving the crystal's symmetry, under which the electrons share a degenerate level's orbitals equally. That comes from filling some of those orbitals rather than others, together with the distortion, and mostly from the filling if the atoms hardly move. The comparison of the orders allows for it.", "Spin–orbit coupling, which the search of orders leaves out, splits an f shell's levels by itself, so the real crystal may gain nothing by distorting.", "The ground state's Fermi level lies about 0.1 eV above a gap of about 0.4 eV, with 2 electrons between them for every 30 atoms. DFT can miss strong correlation in the 5f bands of plutonium, so the real states at the Fermi level may be quite different."]}}